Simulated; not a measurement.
{"formula": "Cs3BaCa2Cl9", "space_group": "P-3m1", "property": "band gap", "method": {"name": "HSE06, without phonons or spin–orbit coupling, but for the values that name the coupling", "program": "dft"}, "values": {"band_gap_eV": 6.46, "gap_type": "indirect", "valence_top_at": "A", "conduction_bottom_at": "Γ", "least_direct_gap_eV": 6.55, "least_direct_gap_at": "Γ", "band_gap_with_spin_orbit_eV": 6.44}, "structure": {"cell": {"a": 7.774, "c": 9.799}, "sites": [["Cs", "1a", 0, 0, 0], ["Cs", "2d", "1/3", "2/3", 0.3105], ["Ba", "1b", 0, 0, 0.5], ["Ca", "2d", "1/3", "2/3", 0.846], ["Cl", "3e", 0.5, 0, 0], ["Cl", "6i", 0.1726, 0.8274, 0.6867]], "relaxed_in": "r²SCAN+rVV10", "starting_structure": "a calculated one from the Alexandria database"}, "ground_state": {"method": "r²SCAN+rVV10", "program": "dft", "energy_above_hull_meV_per_atom": 45, "band_gap_eV": 5.74, "magnetic_order": "none"}, "notes_on_the_results": {"notes": ["The gap with spin–orbit coupling is HSE06's, less the 0.02 eV that the coupling takes from the gap in r²SCAN on this structure."], "on_the_method": {"known_error": "In our tests on 19 halides to which it gave over 6 eV, HSE06 was 2 eV narrower than the measured gap on average."}}, "run_times": {"this_property": ["HSE06 single point with band energies (15 atoms, 18 k-points, bands at 3 k-points): 47 s on 16 vCPUs (Intel Xeon).", "r²SCAN single point, 2 runs (15 atoms): 11 s (18 k-points) and 21 s (100 k-points) on 4 vCPUs (Intel Xeon).", "r²SCAN single point with band energies, 2 runs (15 atoms, 18 k-points): 13 s (bands at 31 k-points) and 19 s (bands at 44 k-points) on 16 vCPUs (Intel Xeon).", "r²SCAN+SOC single point with band energies (15 atoms, 18 k-points, with a search for the band edges over many further k-points): 21 s on 16 vCPUs (Intel Xeon).", "Together these used 29 vCPU-minutes.", "Of these, the runs added for a study of the band edges with spin–orbit coupling (methods run: r²SCAN, r²SCAN+SOC) used 16 vCPU-minutes.", "A calculation may also rest on runs that weren't added for it."]}}